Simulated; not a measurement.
{"material": "amorphous SiO₂/largely crystalline HfO₂ with an oxide layer of 75% Dy and 25% Ge", "family": "dipole layers between amorphous silica and largely crystalline hafnia", "design": {"dopant": "Ge", "codopant": "Dy", "share": 75}, "added_cations_1e14_per_cm2": {"Dy": 5.44, "Ge": 1.81}, "method": "Learned potentials made this structure. NEP89 quenched the two films, and PET-MAD relaxed them, and then, with every mass set to 25 u, melted the middle of the stack at 5000 K, held it at 3200 K for 4.5 ps, cooled it to 1400 K in 9 ps and then to 100 K, and relaxed it. r²SCAN in our DFT code at 500 eV (PAW, Γ point, dipole correction) then relaxed it for up to 12 steps, towards 0.12 eV/Å. Atoms tagged 0 stayed where the potentials put them, and those tagged 2 moved as one body. The undoped stacks' and crystalline oxides' values were calculated beforehand in our DFT code, with the same PAW files. A threshold shift is the vacuum step of a blank, which is the same stack with a layer of HfO₂, less this stack's. The learned potential is poor for open 4f shells, so it melted Y in place of Dy, and only the DFT relaxation tells the two apart. There Dy is trivalent, with its 4f electrons held in the core, so their levels are left out of the gap.", "check_against_measurements": "This method missed its check: for six elements, differences between mean shifts were 0.32 V off, where 0.25 was allowed and predicting no change gives 0.44. That supports a large change's direction, and not its size. The other quantities are unchecked. Measured with Dy alone, in other stacks: about −0.25 V from a 1 nm cap, of which an unknown share reached the interface (Van Elshocht et al., Journal of Vacuum Science and Technology B 27, 209, 2009). No measured shift was compared for Ge.", "limits": "There is no silicon channel, gate metal or fixed charge, and the layer was put at the interface by hand. The potentials have no explicit long-range electrostatics. PET-MAD's energies favour large dipoles more than r²SCAN's do, so it probably exaggerates differences between layers. The slab's free faces can set its gap. The melt's height is fixed by an assumed volume for each oxide, which the added thickness mostly repeats.", "note": "This is one small glass. Its step scatters from glass to glass by 0.6 to 1.2 V, depending on the layer, so only the mean of many is a prediction. A state's shares are as our DFT code divides it among the atoms, and another division would give other shares.", "caution": "Some of these results are doubtful; see the notes after them.", "zero_of_the_shifts": "The blank only adds HfO₂ to HfO₂, which should shift nothing, yet its vacuum step lies 0.26 ± 0.05 V from that of the stack with no layer, for an unknown cause. So the zero of these shifts is unsure by about that much, and those from the blank were mostly more negative than the measured ones.", "threshold_shift_of_all_cells_V": {"mean": -0.312, "standard_error": 0.073, "cells": 125, "mean_from_the_stack_with_no_layer": -0.043}, "r2SCAN": {"vacuum_step_hafnia_less_silica_eV": -2.873, "slab_gap_eV": 3.3, "highest_filled_state_shares": {"O": 0.96, "Si": 0.03, "Hf": 0.0, "Ge": 0.0, "Dy": 0.01}, "lowest_empty_state_shares": {"O": 0.4, "Si": 0.0, "Hf": 0.6, "Ge": 0.0, "Dy": 0.0}, "threshold_shift_V": 1.171, "largest_force_left_eV_per_angstrom": 0.076, "dopants": {"Dy": {"effective_coordination_number": 5.17, "oxygen_bond_angstrom": 2.252, "share_of_its_oxygens_on_Si": 0.68, "share_of_its_oxygens_on_Hf": 0.4}, "Ge": {"effective_coordination_number": 3.91, "oxygen_bond_angstrom": 1.754, "share_of_its_oxygens_on_Si": 0.0, "share_of_its_oxygens_on_Hf": 0.71}}, "Si_O_Si_bridges": 38, "oxygens_on_one_Si": 20, "O_O_bonds": 0}, "structure_from_the_learned_potentials": {"cell_angstrom": [10.5, 10.5, 29.0], "elements": "O O O O O Si Si Si Si O Si Si O O O O O O O O Si Si O O Si Si O O O O Si O O Si Si O O Si O O Si Si Si Si O Si O O O O O O Si Si O O O Si O O O O O Si O O O O O Si O O Hf O Hf Hf Hf Hf O O O O O O O O O O O Hf O O O O O O O O O O O O O O Hf Hf Hf O O O O O Hf Hf Hf O O O O O Hf Hf Hf Hf Hf Hf O Hf O Hf Hf O O O O O Hf Hf O O Hf O O O O O O O O Ge O Dy Dy Dy O O O O Dy O O Ge Dy Dy O", "tags": "011010011110010011100101011000111100001111111011100001110000000000111001221111211121211221222121121212211212212121211212122122221122111121222112111111111111111111111", "positions_angstrom": [[1.5, 6.109, 8.51], [0.265, 2.09, 11.231], [6.13, 7.532, 15.627], [9.453, 1.032, 5.184], [2.76, 8.223, 14.551], [4.208, 8.184, 6.189], [9.647, 2.476, 5.978], [5.789, 9.101, 15.383], [8.488, 10.226, 15.63], [8.569, 9.041, 14.512], [8.022, 4.906, 9.333], [3.072, 6.487, 8.377], [7.533, 4.379, 7.88], [5.502, 9.582, 13.876], [8.498, 3.562, 5.565], [2.8, 2.696, 7.503], [2.322, 1.455, 9.826], [2.531, 3.514, 11.43], [4.865, 10.297, 11.275], [9.347, 2.106, 7.542], [7.524, 4.675, 6.293], [1.888, 2.052, 11.262], [7.769, 8.031, 7.622], [6.523, 1.305, 10.232], [6.704, 9.218, 7.652], [10.484, 6.54, 8.815], [7.73, 8.648, 11.276], [3.265, 4.152, 5.418], [8.193, 6.123, 5.909], [9.105, 8.671, 5.382], [3.875, 3.863, 12.295], [7.247, 2.238, 12.513], [9.282, 0.554, 9.666], [6.617, 2.713, 11.108], [9.963, 10.041, 5.695], [0.976, 9.902, 5.175], [5.645, 8.907, 6.467], [2.952, 1.328, 8.367], [5.151, 3.333, 11.404], [2.415, 1.183, 12.559], [7.108, 7.138, 11.282], [3.994, 6.784, 11.395], [10.151, 0.584, 11.046], [8.545, 4.771, 16.576], [10.309, 7.457, 10.083], [2.338, 2.895, 5.946], [9.152, 0.209, 12.253], [3.743, 6.51, 9.834], [7.298, 6.242, 9.922], [3.351, 7.867, 7.542], [0.69, 3.065, 5.814], [9.98, 10.101, 7.317], [4.397, 5.188, 6.056], [5.392, 0.162, 9.797], [5.961, 9.302, 9.104], [5.529, 7.299, 11.599], [5.934, 4.643, 5.853], [2.359, 10.478, 5.791], [3.961, 5.355, 7.625], [3.424, 9.337, 5.369], [2.252, 0.192, 7.423], [2.692, 1.472, 5.196], [4.458, 0.77, 8.631], [8.807, 7.499, 6.515], [10.143, 7.243, 7.378], [4.354, 6.725, 5.442], [0.777, 9.943, 11.176], [9.598, 5.183, 9.096], [7.652, 3.713, 10.375], [9.003, 0.622, 8.099], [7.481, 0.161, 7.669], [3.922, 5.462, 12.336], [3.916, 5.0, 23.396], [5.066, 3.249, 23.82], [7.808, 8.53, 19.765], [2.142, 2.12, 14.479], [0.278, 6.739, 18.061], [0.469, 3.245, 18.095], [10.316, 3.258, 23.825], [1.502, 10.28, 20.224], [2.188, 0.29, 15.339], [3.956, 3.212, 19.564], [2.624, 3.256, 23.771], [2.229, 5.389, 14.855], [5.386, 5.0, 22.007], [9.923, 4.884, 18.975], [7.382, 5.058, 17.738], [5.385, 8.502, 22.004], [10.312, 10.257, 23.819], [5.621, 10.3, 18.078], [7.87, 10.256, 23.77], [7.912, 8.506, 21.813], [5.387, 1.503, 22.002], [6.931, 9.984, 16.21], [2.621, 10.253, 23.767], [6.474, 8.525, 18.295], [1.469, 6.802, 19.981], [2.665, 1.508, 21.812], [2.051, 3.111, 16.383], [2.663, 8.507, 21.807], [9.062, 10.145, 19.789], [5.063, 10.252, 23.817], [5.06, 6.75, 23.819], [4.07, 6.588, 19.743], [2.53, 9.106, 16.365], [1.251, 10.258, 22.294], [2.826, 1.568, 19.738], [7.914, 5.004, 21.815], [10.312, 6.754, 23.82], [9.639, 1.939, 18.91], [7.869, 6.759, 23.77], [0.44, 2.757, 14.014], [6.504, 3.252, 22.295], [7.847, 1.464, 19.674], [1.254, 3.259, 22.296], [3.895, 10.412, 19.138], [6.875, 6.651, 20.14], [7.916, 1.508, 21.814], [6.569, 10.299, 20.16], [7.873, 3.256, 23.772], [2.98, 4.934, 19.711], [3.914, 8.501, 23.393], [9.164, 8.505, 23.398], [8.075, 5.066, 19.685], [6.5, 6.752, 22.295], [9.167, 5.004, 23.399], [2.62, 6.757, 23.763], [3.919, 1.502, 23.395], [7.967, 6.484, 12.508], [0.08, 0.01, 18.58], [6.502, 10.253, 22.294], [0.135, 8.507, 22.008], [4.21, 5.02, 17.144], [7.173, 3.337, 20.143], [9.241, 7.416, 19.059], [0.08, 7.037, 13.644], [9.168, 1.507, 23.399], [2.787, 8.374, 19.596], [0.137, 1.511, 22.008], [2.665, 5.002, 21.81], [1.249, 6.756, 22.292], [4.56, 9.75, 16.306], [9.43, 6.167, 16.541], [0.135, 5.006, 22.006], [3.727, 3.212, 13.777], [1.16, 7.454, 16.276], [9.535, 3.499, 16.707], [2.919, 7.841, 11.909], [8.361, 1.131, 14.908], [2.722, 4.717, 16.386], [1.446, 3.296, 20.084], [3.383, 9.674, 12.76], [7.041, 10.424, 12.439], [8.846, 2.871, 13.935], [6.677, 1.411, 18.106], [1.713, 5.108, 17.914], [3.598, 8.009, 17.772], [9.548, 10.146, 16.87], [5.445, 6.637, 17.791], [7.944, 4.674, 15.073], [1.246, 8.829, 18.189], [1.496, 6.957, 14.598], [8.252, 6.887, 14.567], [9.936, 8.366, 11.88], [1.531, 1.416, 18.181]]}, "structure_after_r2SCAN": {"cell_angstrom": [10.5, 10.5, 29.0], "elements": "O O O O O Si Si Si Si O Si Si O O O O O O O O Si Si O O Si Si O O O O Si O O Si Si O O Si O O Si Si Si Si O Si O O O O O O Si Si O O O Si O O O O O Si O O O O O Si O O Hf O Hf Hf Hf Hf O O O O O O O O O O O Hf O O O O O O O O O O O O O O Hf Hf Hf O O O O O Hf Hf Hf O O O O O Hf Hf Hf Hf Hf Hf O Hf O Hf Hf O O O O O Hf Hf O O Hf O O O O O O O O Ge O Dy Dy Dy O O O O Dy O O Ge Dy Dy O", "tags": "011010011110010011100101011000111100001111111011100001110000000000111001221111211121211221222121121212211212212121211212122122221122111121222112111111111111111111111", "positions_angstrom": [[1.5, 6.109, 8.51], [0.208, 2.144, 11.127], [5.777, 7.874, 15.619], [9.453, 1.032, 5.184], [2.297, 8.715, 14.376], [4.208, 8.184, 6.189], [9.647, 2.476, 5.978], [5.431, 9.431, 15.27], [8.164, 10.48, 15.613], [8.107, 9.364, 14.411], [7.965, 4.935, 9.337], [3.072, 6.487, 8.377], [7.533, 4.379, 7.88], [5.2, 9.783, 13.735], [8.498, 3.562, 5.565], [2.8, 2.696, 7.503], [2.348, 1.485, 9.853], [2.481, 3.64, 11.393], [4.755, 10.283, 11.191], [9.347, 2.106, 7.542], [7.524, 4.675, 6.293], [1.823, 2.186, 11.217], [7.769, 8.031, 7.622], [6.515, 1.276, 10.295], [6.704, 9.218, 7.652], [10.483, 6.547, 8.808], [7.649, 8.665, 11.283], [3.265, 4.152, 5.418], [8.193, 6.123, 5.909], [9.105, 8.671, 5.382], [3.82, 3.885, 12.319], [7.241, 2.271, 12.546], [9.324, 0.487, 9.657], [6.569, 2.713, 11.145], [9.963, 10.041, 5.695], [0.976, 9.902, 5.175], [5.645, 8.907, 6.467], [2.952, 1.328, 8.367], [5.06, 3.203, 11.476], [2.247, 1.373, 12.593], [6.987, 7.167, 11.236], [3.938, 6.778, 11.407], [10.151, 0.615, 11.054], [8.178, 5.169, 16.504], [10.33, 7.529, 10.031], [2.338, 2.895, 5.946], [9.121, 0.165, 12.198], [3.72, 6.504, 9.844], [7.198, 6.274, 9.883], [3.351, 7.867, 7.542], [0.69, 3.065, 5.814], [9.98, 10.101, 7.317], [4.397, 5.188, 6.056], [5.388, 0.153, 9.773], [5.97, 9.293, 9.104], [5.426, 7.425, 11.562], [5.934, 4.643, 5.853], [2.359, 10.478, 5.791], [3.961, 5.355, 7.625], [3.424, 9.337, 5.369], [2.252, 0.192, 7.423], [2.692, 1.472, 5.196], [4.458, 0.77, 8.631], [8.807, 7.499, 6.515], [10.143, 7.243, 7.378], [4.354, 6.725, 5.442], [0.842, 10.004, 11.282], [9.548, 5.235, 9.161], [7.535, 3.753, 10.382], [9.003, 0.622, 8.099], [7.481, 0.161, 7.669], [4.062, 5.458, 12.332], [3.577, 5.414, 23.256], [4.727, 3.663, 23.68], [7.503, 8.947, 19.621], [1.848, 2.358, 14.437], [-0.072, 7.115, 17.955], [0.139, 3.615, 17.945], [9.977, 3.673, 23.684], [1.142, 10.685, 20.096], [1.628, 0.694, 15.561], [3.626, 3.587, 19.52], [2.285, 3.671, 23.631], [2.217, 5.839, 14.774], [5.047, 5.414, 21.867], [9.588, 5.222, 18.838], [7.033, 5.432, 17.676], [5.046, 8.916, 21.864], [9.973, 10.672, 23.679], [5.268, 10.705, 17.926], [7.532, 10.67, 23.63], [7.574, 8.92, 21.673], [5.048, 1.918, 21.862], [6.545, 10.405, 16.058], [2.282, 10.668, 23.627], [6.174, 8.962, 18.161], [1.131, 7.178, 19.85], [2.326, 1.923, 21.672], [1.757, 3.506, 16.281], [2.324, 8.922, 21.667], [8.755, 10.547, 19.706], [4.724, 10.667, 23.677], [4.722, 7.165, 23.679], [3.725, 7.007, 19.695], [2.18, 9.464, 16.26], [0.912, 10.673, 22.154], [2.486, 1.963, 19.609], [7.575, 5.419, 21.675], [9.973, 7.169, 23.68], [9.26, 2.284, 18.652], [7.53, 7.173, 23.63], [0.22, 3.122, 13.89], [6.166, 3.667, 22.155], [7.497, 1.885, 19.518], [0.916, 3.673, 22.156], [3.551, 10.802, 19.024], [6.485, 7.081, 20.001], [7.577, 1.922, 21.674], [6.239, 10.713, 20.027], [7.534, 3.67, 23.632], [2.668, 5.331, 19.53], [3.575, 8.916, 23.253], [8.825, 8.92, 23.258], [7.779, 5.531, 19.577], [6.162, 7.166, 22.155], [8.828, 5.419, 23.259], [2.281, 7.172, 23.623], [3.58, 1.916, 23.255], [7.792, 6.468, 12.468], [-0.252, 0.379, 18.453], [6.163, 10.668, 22.154], [-0.204, 8.922, 21.868], [3.805, 5.376, 17.34], [6.877, 3.754, 20.019], [8.87, 7.652, 19.075], [-0.23, 7.231, 13.644], [8.829, 1.922, 23.259], [2.47, 8.76, 19.476], [-0.202, 1.925, 21.868], [2.326, 5.416, 21.67], [0.91, 7.17, 22.152], [4.188, 10.122, 16.151], [9.024, 6.588, 16.46], [-0.204, 5.421, 21.866], [3.542, 3.346, 13.824], [0.882, 7.741, 16.187], [9.236, 3.938, 16.522], [2.768, 7.71, 11.96], [8.401, 1.437, 15.057], [2.444, 5.097, 16.329], [1.107, 3.71, 19.938], [3.032, 9.76, 12.379], [6.95, 10.452, 12.426], [8.615, 3.214, 14.05], [6.309, 1.822, 17.973], [1.325, 5.504, 17.763], [3.314, 8.4, 17.687], [9.111, 10.16, 16.903], [5.151, 7.04, 17.772], [7.52, 5.03, 15.037], [0.917, 9.178, 18.089], [1.244, 7.282, 14.506], [7.873, 7.179, 14.459], [9.832, 8.411, 11.788], [1.182, 1.812, 18.084]]}, "notes_on_the_results": {"known_limit": "Where our DFT code holds a lanthanide's 4f shell in the core, it uses pslibrary's PAW files with an added f projector. That projector was set by agreement with VASP, so a repeat in VASP isn't wholly independent. "}, "run_times": ["melt and quench of 2 cells with the learned potential PET-MAD, 64 runs (165 atoms): 2,456 to 5,057 s each on 4 vCPUs (AMD EPYC, Intel Xeon).", "r²SCAN relaxation in our DFT code, 128 runs (165 atoms): 150 to 1,393 s each on 16 vCPUs (AMD EPYC, Intel Xeon).", "HSE06 single point in our DFT code, 3 runs (165 atoms): 461 to 1,679 s each on 16 vCPUs (AMD EPYC, Intel Xeon)."]}